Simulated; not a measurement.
{"formula": "Cs2NaTl3Cl6", "space_group": "C2/m", "property": "electric field gradients and quadrupole couplings", "method": {"name": "r²SCAN+rVV10", "program": "dft", "known_error": "In our tests on 74 crystals, 83 quadrupole couplings of various elements lay typically 10% from the measured ones, and within 25% four times in five, though small ones can be far off."}, "notes": ["The gradients are for atoms at rest. Vzz is the tensor's principal value of largest size. A coupling is the size of eQVzz/h, for the isotope's tabulated quadrupole moment Q (Stone, IAEA, INDC(NDS)-0833, 2021). A site's number counts its element's sites in the structure's order.", "Spin–orbit coupling is left out, which can move the gradients at and beside Tl. In our tests it moved some heavy elements' by next to nothing, and Bi's in Bi₂Se₃ by over half.", "We haven't compared a gradient at Tl1 and Tl2 with measurement, so the known error doesn't cover it.", "The remaining notes are on the crystal's structure and ground state.", "Without spin–orbit coupling, the gap in r²SCAN+rVV10 of a halide of Tl or Pb is typically about 10% too narrow.", "With spin–orbit coupling a gap in r²SCAN+rVV10 is usually too narrow, so it needn't be nearer the real one than the gap without."], "caution": "Some of these results are doubtful; see the notes after them.", "structure": {"cell": {"a": 8.044, "b": 13.74, "c": 7.644, "beta": 109.89}, "sites": [["Cs", "4g", 0, 0.3354, 0], ["Na", "2a", 0, 0, 0], ["Tl", "2d", 0, 0.5, 0.5], ["Tl", "4h", 0, 0.1689, 0.5], ["Cl", "4i", 0.2061, 0, 0.7339], ["Cl", "8j", 0.2201, 0.142, 0.2386]], "relaxed_in": "r²SCAN+rVV10", "starting_structure": "a calculated one from the Alexandria database"}, "values": {"sites": {"Cs": {"Vzz_1e21_V_per_m2": 3.41, "asymmetry": 0.51, "isotope": "133Cs", "quadrupole_coupling_size_MHz": 0.283, "highest_NQR_line_MHz": 0.059}, "Na": {"Vzz_1e21_V_per_m2": 0.6, "asymmetry": 0.46, "isotope": "23Na", "quadrupole_coupling_size_MHz": 1.51, "highest_NQR_line_MHz": 0.78}, "Tl1": {"Vzz_1e21_V_per_m2": 11.7, "asymmetry": 0.9}, "Tl2": {"Vzz_1e21_V_per_m2": 7.11, "asymmetry": 0.34}, "Cl1": {"Vzz_1e21_V_per_m2": 1.18, "asymmetry": 0.59, "Vzz_axis": "along b", "isotope": "35Cl", "quadrupole_coupling_size_MHz": 2.33, "highest_NQR_line_MHz": 1.23}, "Cl2": {"Vzz_1e21_V_per_m2": -1.15, "asymmetry": 0.37, "Vzz_axis": "at 60° to its shortest bond (to Na)", "isotope": "35Cl", "quadrupole_coupling_size_MHz": 2.28, "highest_NQR_line_MHz": 1.16}}}, "ground_state": {"method": "r²SCAN+rVV10", "program": "dft", "energy_above_hull_meV_per_atom": 58, "magnetic_order": "none"}, "notes_on_the_results": {"notes": ["By Löwdin's projections, Cl1's p orbital along the axis of Vzz holds 1.80 electrons, and the two across it 1.84 each on average; Cl2's p orbital along the axis of Vzz holds 1.84 electrons, and the two across it 1.83 each on average. These counts move charge from anions to cations, so they compare only between sites with like neighbours, and to about 0.03 electron. In our tests an imbalance of under 0.2 electron followed the gradient poorly.", "Where the asymmetry is near 1, Vzz's sign and axis say little."]}, "run_times": {"this_property": ["r²SCAN+rVV10 single point with electric field gradients (12 atoms, 96 k-points): 13 s on 16 vCPUs (Intel Xeon).", "r²SCAN+rVV10 single point (12 atoms, 96 k-points): 13 s on 16 vCPUs (Intel Xeon).", "Together these used 6.9 vCPU-minutes."]}}